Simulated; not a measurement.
{"formula": "Mg3PtAg", "space_group": "Cmcm", "property": "electric field gradients and quadrupole couplings", "method": {"name": "r²SCAN", "program": "dft", "known_error": "These runs use's own PAW data, which differ from the ground state's."}, "notes": ["The gradients are for atoms at rest. Vzz is the tensor's principal value of largest size. A coupling is the size of eQVzz/h, for the isotope's tabulated quadrupole moment Q (Stone, IAEA, INDC(NDS)-0833, 2021). A site's number counts its element's sites in the structure's order.", "Spin–orbit coupling is left out, which can move the gradients at and beside Pt. In our tests it moved some heavy elements' by next to nothing, and Bi's in Bi₂Se₃ by over half.", "We haven't compared a gradient at Pt with measurement, so the known error doesn't cover it."], "caution": "Some of these results are doubtful; see the notes after them.", "structure": {"cell": {"a": 4.657, "b": 16.226, "c": 4.648}, "sites": [["Mg", "4c", 0, 0.061, 0.25], ["Mg", "4c", 0, 0.2491, 0.25], ["Mg", "4c", 0, 0.4356, 0.25], ["Pt", "4c", 0, 0.8494, 0.25], ["Ag", "4c", 0, 0.6555, 0.25]], "relaxed_in": "r²SCAN", "starting_structure": "a calculated one from the Alexandria database"}, "values": {"sites": {"Mg1": {"Vzz_1e21_V_per_m2": -0.87, "asymmetry": 0.26, "isotope": "25Mg", "quadrupole_coupling_size_MHz": 4.2, "highest_NQR_line_MHz": 1.25}, "Mg2": {"Vzz_1e21_V_per_m2": 0.23, "asymmetry": 0.32, "isotope": "25Mg", "quadrupole_coupling_size_MHz": 1.1, "highest_NQR_line_MHz": 0.324}, "Mg3": {"Vzz_1e21_V_per_m2": -1.03, "asymmetry": 0.13, "isotope": "25Mg", "quadrupole_coupling_size_MHz": 4.96, "highest_NQR_line_MHz": 1.48}, "Pt": {"Vzz_1e21_V_per_m2": -3.53, "asymmetry": 0.18, "Vzz_axis": "along b"}, "Ag": {"Vzz_1e21_V_per_m2": -1.11, "asymmetry": 0.29}}}, "ground_state": {"method": "r²SCAN", "program": "dft", "energy_above_hull_meV_per_atom": 47, "magnetic_order": "none"}, "notes_on_the_results": {"notes": ["At Pt, a coarser mesh of k-points changes the gradient by 6%.", "By Löwdin's projections in the DFT code, Pt's d orbitals hold 9.49 electrons, and dxy + dx²−y² − (dxz + dyz)/2 − dz² is +0.01, with z along the axis of Vzz. These counts move charge from anions to cations, so they compare only between sites with like neighbours, and to about 0.03 electron. A positive imbalance makes Vzz more positive, but uneven p orbitals, which aren't counted, often outweigh it.", "The gradient at Pt is what is left of large parts that cancel.", "At Mg1, Mg2, Mg3 and Ag, a coarser mesh of k-points may change the gradient by up to a quarter, or by 0.04 × 10²¹ V/m² where it is small."]}, "run_times": {"this_property": ["r²SCAN single point with electric field gradients (10 atoms, 2,250 k-points): 3.4 min on 4 vCPUs (Intel Xeon).", "r²SCAN single point with electric field gradients on a coarser k-mesh as a check (10 atoms, 1,080 k-points): 1.9 min on 4 vCPUs (Intel Xeon).", "r²SCAN single point (10 atoms, 512 k-points): 37 s on 4 vCPUs (AMD EPYC).", "Together these used 24 vCPU-minutes."]}}